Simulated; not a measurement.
{"formula": "Cu2CoCl5", "space_group": "Cm", "property": "Bader charges", "method": {"name": "r²SCAN+U+rVV10 (U = 2.3 eV on Co), with Bader's analysis of the density", "program": "our DFT code", "known_error": "In our tests on over 100 crystals, our DFT code's and VASP's mean charges of an element differed by 0.01 e in the median, and by about 0.3 e at most, in perchlorates, where our DFT code's match a calculation with all the electrons."}, "notes": ["Sites are numbered by element in the order of the structure's list, and are given only where an element's atoms differ by 0.05 e or more.", "A Bader charge is not an oxidation state: in a salt it's usually smaller, and in an alloy it also counts how the atoms share the space.", "Our own script averages the atoms' charges, and gives any maximum of the density on a bond between two like atoms of a non-metal or metalloid to those atoms.", "Electrons between the atoms, as in an electride, count as an atom's unless the density has a maximum there.", "The remaining notes are on the crystal's structure and ground state.", "r²SCAN binds monovalent Cu in halides too weakly against divalent Cu and the metal, by 0.3 to 0.5 eV for each Cu atom in our tests against measurement. So it makes the real CuCl, CuBr and CuI unstable, and halides with less Cu too stable.", "r²SCAN+U+rVV10 can choose the wrong magnetic order, or give one to a crystal that really has none."], "caution": "The crystal's structure or ground state is in some doubt; see the notes after the results.", "values": {"mean_charges_e": {"Cu": 0.87, "Co": 1.23, "Cl": -0.59}, "charges_of_unlike_sites_e": {"Cl1": -0.66, "Cl2": -0.57, "Cl3": -0.56, "Cl4": -0.59}, "mean_basin_volumes_Å3": {"Cu": 13.0, "Co": 11.0, "Cl": 27.0}}, "structure": {"cell": {"a": 9.731, "b": 7.701, "c": 5.673, "beta": 125.51}, "sites": [["Cu", "4b", 0, 0.227, 0], ["Co", "2a", 0.1977, 0, 0.5832], ["Cl", "2a", 0.1832, 0, 0.9763], ["Cl", "2a", 0.5164, 0, 0.8671], ["Cl", "2a", 0.9172, 0, 0.1637], ["Cl", "4b", 0.2321, 0.2879, 0.5136]], "relaxed_in": "r²SCAN+U+rVV10 (U = 2.3 eV on Co)", "starting_structure": "a calculated one from the Alexandria database"}, "ground_state": {"method": "r²SCAN+U+rVV10", "program": "our DFT code", "energy_above_hull_meV_per_atom": 97, "magnetic_order": "antiferromagnetic", "kind_of_order_is_decided_in_this_method": false}, "notes_on_the_results": {"notes": ["The remaining notes are on the crystal's structure and ground state.", "The crystal's relaxation moved far from the starting structure.", "The crystal's strongest bonds, judged by their lengths, formed layers before its relaxation, and now form a three-dimensional network.", "The magnetic order is undecided, since the lowest states are too close to rank with confidence.", "The crystal comes out as a metal with its U, which suits insulators: a U favours moments, and an order of charges or orbitals that would open a gap can be missed."]}, "run_times": {"this_property": ["Our DFT code, r²SCAN+U+rVV10 single point with Bader charges (16 atoms, 300 k-points, spin-polarised): 4.8 min on 16 vCPUs (Intel Xeon)."]}}